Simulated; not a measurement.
{"formula": "RuSbTe", "space_group": "P2_1/c", "property": "point defect", "of": {"defect": "Sb vacancy"}, "method": {"name": "DD-RSH-CAM supercell at one k-point, with the atoms held where r²SCAN left them after a search in PBEsol, and corrected for its size", "program": "VASP 6.6.1, with our DFT code for the band gap and the permittivities, and pydefect 0.10.1 for the correction", "known_error": "This sort of defect wasn't checked systematically, but donors' levels deeper than 0.1 eV were 0.4 eV from measured ones on average, and anion vacancies' 0.2 eV."}, "notes": ["Charges from +3 to −3 were calculated, in a supercell of 48 atoms whose images lie 9.8 Å apart. There, at one mean-value k-point, away from Γ, VASP relaxed 22 defect structures with PBEsol, and then, with r²SCAN, the best at each charge that the defect held. A relaxation stops, often at its first step in the second functional, once it is predicted to gain under 4 meV more in the first or 8 meV in the second, and that gain is counted. One that runs out of steps may have up to 50 meV left. The size correction (after Kumagai and Oba) uses a static permittivity of 30 to 31 by axis.", "VASP then ran DD-RSH-CAM on four of the defect's structures and on the perfect cell, with the atoms held. Those are the states that were stable in r²SCAN or might become so, and the hybrid hasn't tested any other charge. The valence-band top is the perfect cell's highest level, moved by r²SCAN's step from its k-point to the true top, and the gap of 0.9 eV is DD-RSH-CAM's by our DFT code. These values leave out spin–orbit coupling, which hardly changes the ground state's gap. DD-RSH-CAM's share of exact exchange falls from 100% at short range to 5% at long range, which is the inverse of the crystal's electronic permittivity, and is half way between at 0.4 Å. Where a band edge is made of d levels whose shell isn't full, DD-RSH-CAM's gap can be far too wide: by 1 to 3 eV in the monoxides from MnO to NiO (Liu et al., 2020, J. Phys.: Condens. Matter 32, 015502). In our tests it is 0.7 eV too wide in TiO₂, whose shell is empty, and in LiCoO₂, whose cobalt has no moment, it is 6.5 eV where HSE06 gives 4.2."], "caution": "Some of these results are doubtful; see the notes after them.", "structure": {"cell": {"a": 6.648, "b": 6.565, "c": 6.712, "beta": 113.97}, "sites": [["Ru", "4e", 0.2233, 0.0003, 0.2062], ["Sb", "4e", 0.3591, 0.1396, 0.618], ["Te", "4e", 0.1538, 0.635, 0.3201]], "relaxed_in": "r²SCAN", "starting_structure": "a calculated one from the Materials Project"}, "values": {"host_band_gap_eV": 0.88}, "ground_state": {"method": "r²SCAN", "program": "our DFT code", "energy_above_hull_meV_per_atom": 18, "magnetic_order": "none"}, "notes_on_the_results": {"notes": ["A charge of +1 isn't counted, since its last carriers may belong to the host, and stay near the defect only in so small a cell. But it may be a real state of the defect.", "As the Fermi level rises through the gap, the defect's charge seems to go from +1 to −1. (+1/−1) isn't settled: at a charge of 0, not every starting structure settled in the search for a distortion that traps its hole. Whatever that state's energy, the charges +1 and −1 cross 0.36 eV above the valence-band top and 0.52 eV below the conduction-band bottom, so the acceptor level is at least that deep. The charge of +1 may not be stable at all, since the state at a charge of 0 may lie lower.", "Counting from the valence-band top, the study from r²SCAN's energies, in HSE06's gap of 1.1 eV, has (+1/−1) unsettled at 0.16 eV. Not all of that study's levels are settled.", "At a charge of +1, its 3 nearest Ru (at first 2.69 Å away) move about 0.05 Å outwards, and its nearest Te (at first 2.91 Å away) moves about 0.2 Å inwards. At a charge of −1, its 3 nearest Ru (at first 2.69 Å away) move about 0.05 Å outwards, and its nearest Te (at first 2.91 Å away) moves about 0.2 Å inwards.", "This method has missed carriers that trap themselves on low-spin Co in its oxides, so it may miss one on Ru here, and a level near a band edge may in truth be deeper. Not every starting structure settled in the search for a distortion that traps a hole at a charge of −1, so a lower state at a charge of 0 may have been missed.", "In r²SCAN another spin lay about as low at a charge of −1. The hybrid wasn't run with that spin, so such a charge may be more stable than it seems here.", "The remaining notes are on the crystal's structure and ground state.", "The crystal lies 18 meV per atom above another structure of this formula, one from our own calculations in space group P2_1/c too but with its atoms arranged differently.", "Without spin–orbit coupling, a narrow gap in r²SCAN of a compound of Sb, Te, Hg or Tl can be too wide as well as too narrow."]}, "run_times": {"this_property": ["Our DFT code, r²SCAN DFPT permittivity and Born charges with their ground state (12 atoms, 96 k-points, further k-points of its own for the field's response): 2.4 min on 16 vCPUs (AMD EPYC).", "Our DFT code, RPA@r²SCAN dielectric matrix at one q-point with its ground state (12 atoms, 4 k-points, 1,117 empty bands, 150 eV screening cutoff): 46 s on 16 vCPUs (AMD EPYC).", "Our DFT code, DD-RSH-CAM single point, 2 runs (12 atoms, 64 k-points): 4.2 to 4.8 min each on 16 vCPUs (AMD EPYC).", "Our DFT code, DD-RSH-CAM's screened stand-in single point with band energies (12 atoms, 64 k-points, bands at 4 k-points): 4.4 min on 16 vCPUs (Intel Xeon).", "Our DFT code, r²SCAN single point (12 atoms, 32 k-points): 10 s on 4 vCPUs (AMD EPYC).", "Our DFT code, HSE06 single point with band energies (12 atoms, 64 k-points, bands at 4 k-points): 3.8 min on 16 vCPUs (AMD EPYC).", "Our DFT code, HSE06 single point (12 atoms, 64 k-points): 2.6 min on 16 vCPUs (AMD EPYC).", "Our DFT code, r²SCAN single point with band energies (12 atoms, 72 k-points, bands at 4 k-points): 14 s on 4 vCPUs (AMD EPYC).", "Our DFT code, r²SCAN DFPT Γ-point phonons, permittivity and Born charges with their ground state (12 atoms, 96 k-points, further k-points of its own for the field's response): 2.8 min on 16 vCPUs (AMD EPYC).", "pydefect, finite-size charge corrections, 32 runs: 2 to 4 s each on 4 vCPUs, summing to 80 s.", "Its runs, timed or not, include those on the perfect crystal, and the semilocal search for the defect's structures."]}}